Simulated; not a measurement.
{"formula": "MgIrGa4", "space_group": "Pmma", "property": "electric field gradients and quadrupole couplings", "method": {"name": "r²SCAN", "program": "dft", "known_error": "These runs use's own PAW data, which differ from the ground state's."}, "notes": ["The gradients are for atoms at rest. Vzz is the tensor's principal value of largest size. A coupling is the size of eQVzz/h, for the isotope's tabulated quadrupole moment Q (Stone, IAEA, INDC(NDS)-0833, 2021). A site's number counts its element's sites in the structure's order.", "Spin–orbit coupling is left out, which can move the gradients at and beside Ir. In our tests it moved some heavy elements' by next to nothing, and Bi's in Bi₂Se₃ by over half."], "caution": "Some of these results are doubtful; see the notes after them.", "values": {"sites": {"Mg": {"Vzz_1e21_V_per_m2": -2.19, "asymmetry": 0.47, "isotope": "25Mg", "quadrupole_coupling_size_MHz": 10.5, "highest_NQR_line_MHz": 3.04}, "Ir": {"Vzz_1e21_V_per_m2": -4.25, "asymmetry": 0.39, "Vzz_axis": "along a", "isotope": "191Ir", "quadrupole_coupling_size_MHz": 83.8, "highest_NQR_line_MHz": 42.9}, "Ga1": {"Vzz_1e21_V_per_m2": -18.7, "asymmetry": 0.3, "isotope": "69Ga", "quadrupole_coupling_size_MHz": 77.4, "highest_NQR_line_MHz": 39.3}, "Ga2": {"Vzz_1e21_V_per_m2": 2.81, "asymmetry": 0.1, "isotope": "69Ga", "quadrupole_coupling_size_MHz": 11.6, "highest_NQR_line_MHz": 5.83}, "Ga3": {"Vzz_1e21_V_per_m2": 5.8, "asymmetry": 0.02, "isotope": "69Ga", "quadrupole_coupling_size_MHz": 24.0, "highest_NQR_line_MHz": 12.0}}}, "structure": {"cell": {"a": 8.049, "b": 3.847, "c": 6.634}, "sites": [["Mg", "2e", 0.25, 0, 0.4057], ["Ir", "2e", 0.25, 0, 0.8031], ["Ga", "2a", 0, 0, 0], ["Ga", "2f", 0.25, 0.5, 0.0801], ["Ga", "4j", 0.0571, 0.5, 0.6814]], "relaxed_in": "r²SCAN", "starting_structure": "a guess, made by putting other elements into a known structure and scaling its cell"}, "ground_state": {"method": "r²SCAN", "program": "dft", "energy_above_hull_meV_per_atom": 36, "magnetic_order": "none"}, "notes_on_the_results": {"notes": ["At Ir, a coarser mesh of k-points changes the gradient by 9%.", "By Löwdin's projections in the DFT code, Ir's d orbitals hold 8.16 electrons, and dxy + dx²−y² − (dxz + dyz)/2 − dz² is +0.13, with z along the axis of Vzz. These counts move charge from anions to cations, so they compare only between sites with like neighbours, and to about 0.03 electron. A positive imbalance makes Vzz more positive, but uneven p orbitals, which aren't counted, often outweigh it.", "The gradient at Ir is less sure than the known error says.", "At Mg, Ga1, Ga2 and Ga3, a coarser mesh of k-points may change the gradient by up to a quarter, or by 0.04 × 10²¹ V/m² where it is small."]}, "run_times": {"this_property": ["r²SCAN single point with electric field gradients (12 atoms, 924 k-points): 1.8 min on 4 vCPUs (Intel Xeon).", "r²SCAN single point with electric field gradients on a coarser k-mesh as a check (12 atoms, 420 k-points): 18 s on 4 vCPUs (Intel Xeon).", "r²SCAN single point (12 atoms, 420 k-points): 47 s on 4 vCPUs (AMD EPYC).", "Together these used 12 vCPU-minutes."]}}